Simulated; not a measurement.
{"fragment": "CH3CH(CH3)NHCCH", "formula": "C5H9N", "face": "CoSi(100)", "about": "Part of a network of reactions for the thermal atomic layer deposition of CoSi on itself. The slab was cut from the crystal at rev-vdW-DF2's lattice (a = 4.419 Å), and is 7.5 Å thick, with its lowest 50% of atoms held and Co and Si outermost. In rev-vdW-DF2 it had the lowest surface energy, by only 1 to 3%, of 29 endings of 6 low-index faces that aren't polar, each in its smallest cell, at chemical potentials midway between those of the film's equilibria with its two neighbouring solids. In rev-vdW-DF2's tests of this slab with Cl, CO and an adatom, a finer k-mesh than the energies' moved an energy of adsorption by up to 0.008 eV (0.5%), a wider cell (where the site was the same) by 0.005 eV (0.3%), and more held layers by 0.01 eV (0.7%), where the percentages are of those energies' mean size. The clean slab has no moment in rev-vdW-DF2, but r²SCAN+rVV10 has a magnetic state that is 20 meV an atom lower, which isn't used.", "method": "Plane-wave PAW DFT. rev-vdW-DF2 made the structures and vibrations, from starts that learned potentials proposed, and r²SCAN+rVV10, optB88-vdW and RPBE are single points on those structures. optB88-vdW is close kin to rev-vdW-DF2, so their agreement shows little, and RPBE has no dispersion, so it binds large fragments too weakly. A star marks what is adsorbed. Each fragment is alone in its cell on a clean face, where a film that grows is crowded and rough. Energies are electronic, with no zero-point energy unless they say so. The slab is Co48Si48, with its lowest 48 atoms held, in a cell of 1.17 nm² by 27.5 Å, with a dipole correction. Its k-mesh is 2×2 shifted for structures and 3×3 for energies, which are extrapolated from a Gaussian smearing of 0.2 eV. Each energy had a search for lower electronic states. rev-vdW-DF2's also tested for a magnet, and the other methods have spin only where it found one. Free molecules and solids were relaxed in rev-vdW-DF2 too, in cells and meshes of their own, and each method has one cutoff for them and the slab. Atoms count as bonded within 1.22 times the sum of their covalent radii plus 0.1 Å, and hollows of different stacking aren't told apart. Wavenumbers are with the slab held still, so by the reduced mass the stretch of a bond to one of its atoms is too low, by up to about half where that atom is much the lighter.", "search": "The learned potential PET-MAD relaxed 112 starts, which were made by docking it at random sites. It then tried 96 changes to the lowest. Another learned potential relaxed 144 more starts. DFT relaxed 5 of the proposed structures.", "known_errors": ["Against 9 binding energies of H, O and small molecules on Ru, Rh and Ir, derived from measurements, the mean absolute error was 0.33 eV (29% of the mean size) in rev-vdW-DF2, 0.49 (43%) in r²SCAN+rVV10, 0.33 (29%) in optB88-vdW and 0.29 (25%) in RPBE. In rev-vdW-DF2, all of them were too strong. RPBE's error is mostly that of NH₃ and two alkanes, which it binds too weakly or not at all. In rev-vdW-DF2, 7 differences between them of over 0.2 eV (0.61 on average) were 25% off, and 100% had the right sign. So rev-vdW-DF2 missed our pass mark (0.2 eV and 25%, with differences under 50% off and 85% right in sign). Trends between faces are barely tested. No measured case had a halogen, a precursor or a large ligand, or was on Mo or a compound.", "A random 75 early fragments were searched again, about three times as hard and from another seed. In rev-vdW-DF2 that found a state over 0.1 eV lower (3% of a mean formation energy) in 6 of them, by at most 0.8 eV. The larger ones among them had had about 50 to 65 starts on PET-MAD, where later ones have 112."], "adsorption_energy_eV": {"reaction": "CH3CH(CH3)NHCCH(g) → CH3CH(CH3)NHCCH*", "rev-vdW-DF2": -2.87, "r²SCAN+rVV10": -3.15, "optB88-vdW": -2.83, "RPBE": -1.89, "range": "1.26 eV, 47% of their mean size (0.32 eV without RPBE)", "signs": "agree"}, "formation_energy_eV": {"reaction": "5 CH4(g) + NH3(g) → CH3CH(CH3)NHCCH* + 7 H2(g)", "rev-vdW-DF2": 4.13, "r²SCAN+rVV10": 4.61, "optB88-vdW": 4.11, "RPBE": 5.82, "range": "1.71 eV, 37% of their mean size (0.50 eV without RPBE)", "signs": "agree"}, "desorption": {"about": "Whole, by detailed balance with an ideal gas, assuming that every collision sticks with no barrier, on 15 sites a nm². It may react sooner. The adsorbate's atoms vibrate harmonically on a rigid slab, with imaginary modes and those under 50 cm⁻¹ raised to that, which understates the entropy of what is loosely bound.", "°C": [200, 300, 400], "rev-vdW-DF2_zero_point_change_on_adsorbing_eV": 0.09, "free_energy_of_adsorption_at_10_Pa_eV": {"rev-vdW-DF2": [-1.38, -1.08, -0.78], "r²SCAN+rVV10": [-1.66, -1.36, -1.06], "optB88-vdW": [-1.34, -1.04, -0.74], "RPBE": [-0.4, -0.1, 0.2]}, "log10_rate_constant_per_s": {"rev-vdW-DF2": [-10.7, -5.6, -2.0], "r²SCAN+rVV10": [-13.7, -8.0, -4.1], "optB88-vdW": [-10.3, -5.2, -1.7], "RPBE": [-0.3, 3.1, 5.4], "range": [13.4, 11.1, 9.5], "range_without_RPBE": [3.4, 2.8, 2.4]}}, "in_rev-vdW-DF2": {"bonded": "C to 1 Co and 1 Si; C to 1 Co", "bonds_to_the_slab_Å": {"C1–Si(s)": [1.89], "C1–Co(s)": [2.07], "C3–Co(s)": [1.83]}, "own_bonds_Å": {"C1–C3": 1.4, "C3–N4": 1.31, "N4–C6": 1.48, "C6–C8": 1.52, "C6–C12": 1.53}, "bader_charge_e": -0.61, "bader_charges_e": {"C1": -0.76, "C3": 0.39, "N4": -1.14, "C6": 0.35, "C8": 0.03, "C12": 0.02}, "work_function_eV": {"clean": 4.79, "with_it": 3.72}, "d_band_centre_of_the_bonded_atoms_when_clean_eV": -1.05, "largest_move_of_a_slab_atom_Å": 0.14, "wavenumbers_cm-1": "38 53 64 100 182 199 235 270 300 381 386 413 486 577 658 735 740 820 904 909 933 1011 1069 1113 1134 1157 1300 1315 1354 1374 1425 1431 1435 1455 1457 1609 2935 2943 2959 2981 3004 3011 3014 3031 3328", "poses_and_their_eV_above_it_on_the_structures_mesh": [["C to 1 Co and 1 Si; C to 1 Co", 0.0], ["C to 1 Co and 1 Si; C to 1 Co", 0.25], ["C to 2 Co and 1 Si (×2); N to 1 Co", 0.29]], "structure_Å": "C1 0.00 0.00 1.59; H2 -0.81 -0.42 2.19; C3 0.42 1.33 1.75; N4 1.00 2.04 2.68; H5 1.20 3.02 2.45; C6 1.62 1.49 3.90; H7 1.00 0.63 4.19; C8 1.58 2.56 4.99; H9 2.02 2.17 5.92; H10 2.16 3.44 4.69; H11 0.55 2.88 5.20; C12 3.04 1.01 3.60; H13 3.04 0.26 2.79; H14 3.68 1.85 3.28; H15 3.49 0.56 4.50; Si(s) 0.78 -0.88 0.11; Co(s) -0.25 1.36 0.05"}, "run_times": ["a search for a fragment's poses with the learned potential PET-MAD (111 atoms): 1,267 s on 16 vCPUs (AMD EPYC).", "relaxations with a learned potential, and not DFT (111 atoms): 29 s on one shared H100.", "rev-vdW-DF2 relaxation of a slab, 6 runs (96 to 111 atoms): 26 to 633 s each on 16 vCPUs (AMD EPYC, Intel Xeon).", "rev-vdW-DF2 single point on a slab, with a search for lower electronic states, 3 runs (96 to 111 atoms): 41 to 657 s each on 16 vCPUs (AMD EPYC).", "r²SCAN+rVV10 single point on a slab, with a search for lower electronic states, 2 runs (96 to 111 atoms): 247 to 523 s each on 16 vCPUs (AMD EPYC, Intel Xeon).", "optB88-vdW single point on a slab, with a search for lower electronic states, 2 runs (96 to 111 atoms): 55 to 72 s each on 16 vCPUs (AMD EPYC).", "RPBE single point on a slab, with a search for lower electronic states, 2 runs (96 to 111 atoms): 64 to 330 s each on 16 vCPUs (AMD EPYC, Intel Xeon).", "rev-vdW-DF2 force constants of an adsorbate by finite differences in the DFT code, 3 runs (111 atoms): 496 to 1,208 s each on 16 vCPUs (AMD EPYC, Intel Xeon)."]}